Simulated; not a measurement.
{"title": "SF₆ breaking its S–F bond, on bare C54-TiSi₂(001)", "sort": "an etchant's dissociation", "process": "chemical etching, by neutral molecules or atoms in a vacuum, with no ions, light or solvent", "equation": "the surface + SF₆(g) → 3 F (each on 1 Ti) + SF₃ (on 1 Si)", "notation": "A star marks an atom that is bound to the rest of the solid, a dot a dangling bond, and (g) one molecule or atom in the gas.", "surface": "bare C54-TiSi₂(001).", "molecules": ["SF₆, sulfur hexafluoride"], "series": [{"series": "A molecule breaks one of its bonds on a bare surface (the surface: bare C54-TiSi₂(001))", "what_changes": "the etchant", "here": "SF₆"}, {"series": "A molecule breaks one of its bonds on a bare surface (the etchant: SF₆)", "what_changes": "the surface and its site", "here": "bare C54-TiSi₂(001)"}], "method": {"slab": "The slab was cut from the bulk crystal, with 4 atomic layers. The lowest 2 are held at the bulk's places. For this record DFT relaxed all but the 48 held atoms of the slab's 96 (Ti₃₂Si₆₄), in a periodic cell of 12.55 by 12.62 Å at 98° (1.57 nm²) that is 25 Å high.", "dft": "Plane-wave PAW DFT, with a cutoff of 570 eV (around which the plane waves fade out), a 3×3 mesh of k-points centred on Γ, Gaussian smearing of 0.2 eV and a dipole correction. Each gas is one molecule in a box, at the same cutoff. Structures were converged on r²SCAN+rVV10's own forces, to 0.03 eV/Å unless a doubt says otherwise, by our optimiser, in which a learned potential only chooses the next point. Each energy is then a single point with a search for lower electronic states, magnetic ones included. The values in rev-vdW-DF2 and RPBE are such single points on r²SCAN+rVV10's structures, and not those methods' own minima or saddles. RPBE has no dispersion term, so can put a state that dispersion binds, as it does a large adsorbed molecule, far too high.", "search": "Paths were searched with the potential PET-MAD (PET-MAD-S 1.6, learned from r²SCAN without spin), with D3(BJ) added. From 16 choices of reacting atoms it relaxed 94 poses with the bonds half made, tried to climb from 2 of them to saddles, and drove the bonds from 10 other starts, and found 10 paths, repeats included. The choices were of these sorts: with only F drawn to Si; with only F drawn to Ti; with F drawn to Si and S to Si; with F drawn to Ti and S to Si; with F drawn to Si and S to Ti. 2 of the lowest paths were then tried in DFT. The record gives one that runs downhill from the gas if there is one, and otherwise the lowest, preferring those without side reactions. A lower path, or another reaction altogether, may exist. Any barrier between the gas and the path's start wasn't searched for in DFT. Beside those counts, a second search from 20 new starts, with another learned potential, offered DFT one further path. The lowest product was sought from poses of the whole gas, and then by 963 relaxations in another learned potential, with the fragments set down at random sites or as in like cases' products. DFT relaxed 4 of the forms that those searches gave, and 1 more, built by rule from this or like cases' products. The times that are listed leave out those searches' runs on the potentials.", "zero_point_terms": "They are harmonic, from the vibrations of 17 atoms at and around the reacting bonds, with all the others held.", "warnings": "The optimiser's points go through the program's interface for dynamics, which can warn of a trajectory's energy whenever the search jumps to an unrelated structure. A real change of electronic state at a given structure shows against its single point, and is then listed as a doubt."}, "known_errors": ["This sort of step hasn't been checked against measurements. Where 17 saddles from the same search were set against experiments, mostly for small molecules on silicon and metals, r²SCAN+rVV10's energy from the gas was off by 0.38 eV on average (70% of their mean size), and too low in 16. In a related check of 14 measured bonds of H, O, Cl and I atoms to metals, r²SCAN+rVV10 overbound by a mean 12% (28% in the four with a halogen), where RPBE erred by 5%.", "In a random 44 steps with a whole barrier, a harder search from another seed moved that by a mean 0.04 eV (3%), and lowered no highest saddle by over 0.05 eV, but in two it found only a barrier 0.3 or 0.5 eV (5 or 48%) higher. Of eight with a partial or stray path, it lowered one by 1.05 eV (75% of those barriers' mean). Of 11 with no barrier, it gave a saddle in one. ", "Energies are electronic ones, extrapolated to no smearing, with no zero-point, thermal or entropy terms and no spin–orbit coupling. They hold for this slab and coverage, and the slab's size wasn't varied for this case."], "doubts": ["Some of these results are doubtful; see the notes after them."], "reacting_bonds": {"mechanism_searched": "One S–F bond parts. The halves were drawn towards open atoms of the surface, but are free to end anywhere, or to part further.", "site_and_mechanism": "with only F drawn to Ti", "bonds_to_break": ["F98–S97"], "pairs_that_the_search_drew_together": ["Ti73–F98"]}, "outcome": "No barrier was found along this path. DFT followed it downhill to the reacted state. It starts 0.14 eV below the reactants apart, with the gas's nearest atom 3.7 Å from one of the surface's. The lowest product found with the same fragments as the path's end is 3 F (each on 1 Ti) + SF₃ (on 1 Ti). DFT also met a lower product, in which more of the gas's bonds have parted, for a reaction energy of -16.90 eV in r²SCAN+rVV10. A separate search gave no usable product with just one of the gas's bonds parted.", "values": [{"quantity": "barrier from the path's start to its end", "definition": "No saddle was found, in r²SCAN+rVV10. The other methods didn't test that.", "eV": {"r²SCAN+rVV10": 0.0}}, {"quantity": "reaction energy", "definition": "The energy of the path's end less that of the reactants apart. It's negative where the step releases energy. The product is the minimum in which this path ends, and may not be the lowest.", "eV": {"r²SCAN+rVV10": -6.71, "rev-vdW-DF2": -6.92, "RPBE": -6.13}, "agreement": "The slab's 2 methods with dispersion agree on the sign, and span 0.21 eV, or 3% of r²SCAN+rVV10's value. RPBE, without dispersion, has the same sign as r²SCAN+rVV10.", "zero_point_term_to_add_eV": {"r²SCAN+rVV10": -0.12}}, {"quantity": "reaction energy to the lowest product found", "definition": "The energy of splitting into the same fragments, to the lowest product of a separate search over sites and conformers, which a learned potential proposed and DFT relaxed. No path to that product was calculated. This case's series take this value. In it S97 is bonded to F103, F99, F100 and Ti76; F98 is bonded to Ti73; F101 is bonded to Ti80; F102 is bonded to Ti79. The lowest product also has Si84–Si96 parted, which its energy includes.", "eV": {"r²SCAN+rVV10": -7.89, "rev-vdW-DF2": -8.1, "RPBE": -7.32}, "agreement": "The slab's 2 methods with dispersion agree on the sign, and span 0.21 eV, or 3% of r²SCAN+rVV10's value. RPBE, without dispersion, has the same sign as r²SCAN+rVV10."}], "states": {"about": "All of these are r²SCAN+rVV10's, unless a key names another method. An atom's number is its place in the cell, and a bonded neighbour is any atom within about 1.3 times the sum of the covalent radii, which at a saddle can be a mere contact. Energies count from the surface before the step, with any arriving gas far away. Bader's charges are left out where their basins were doubtful, and on a slab with covalent bonds between like atoms, where their signs can mislead. Löwdin's are on another scale, and are too positive by the electrons that their orbitals miss, as their mean shows. Where a molecule has no bound empty level, its LUMO is a state of its box. A d band's centre is taken from 10 eV below the Fermi level to 5 eV above. The dipole is the whole cell's, and is positive where its positive end is on top.", "in_order": [{"state": "the surface before the step", "is": "a minimum", "bonded_neighbours_Å": {"Ti73": "8 Si at 2.51 to 2.86"}, "loewdin_charges_e": {"Ti73": 0.61, "mean of all atoms": 0.08}, "work_function_eV": 3.84, "d_band_centres_from_the_fermi_level_eV": {"Ti73": 0.67}, "dipole_e_Å": 0.05}, {"state": "the arriving gas", "is": "a molecule of SF₆", "lengths_Å": {"F98–S97": 1.57}, "bonded_neighbours_Å": {"S97": "F99 1.57, F103 1.57, F101 1.57, F102 1.57, F98 1.57, F100 1.57", "F98": "S97 1.57"}, "loewdin_charges_e": {"S97": 2.79, "F98": -0.37, "mean of all atoms": 0.08}, "homo_lumo_gap_eV": {"r²SCAN+rVV10": 8.23}}, {"state": "the path's start", "is": "no minimum, but the point from which DFT's free relaxation began, as the potential's search placed it", "energy_eV": -0.14, "lengths_Å": {"F98–S97": 1.58, "Ti73–F98": 3.7}}, {"state": "the path's end", "is": "a minimum", "energy_eV": -6.71, "lengths_Å": {"F98–S97": 2.74, "Ti73–F98": 1.81}, "bonded_neighbours_Å": {"Ti73": "F98 1.81, 8 Si at 2.65 to 2.90", "S97": "F99 1.57, F103 1.57, F101 1.72, Si86 2.56", "F98": "Ti73 1.81"}, "loewdin_charges_e": {"Ti73": 0.82, "S97": 1.56, "F98": -0.46, "mean of all atoms": 0.07}, "work_function_eV": 4.93, "dipole_e_Å": -0.93, "other_bonds_since_the_reactants": "Ti78–F102, Ti80–F100, Si85–Si91 and Si86–S97 formed, and Si81–Si93, Si82–Si94, Si84–Si96, S97–F100 and S97–F102 parted"}]}, "structures": {"about": "Positions in Å of the reacting groups and the atoms that hold them, with the vacuum along +z. The minima and saddles are r²SCAN+rVV10's. The slab is periodic in its plane, so two bonded atoms may be printed a cell apart.", "the path's start": "Ti73 0.36 2.39 12.40; Ti78 -3.94 0.73 12.39; Ti80 -0.36 -2.39 12.39; Si86 -1.25 0.04 12.39; S97 0.15 1.88 17.64; F98 0.31 2.12 16.09; F99 1.12 3.09 17.93; F100 1.38 0.90 17.62; F101 -1.08 2.86 17.66; F102 -0.82 0.67 17.35; F103 -0.02 1.64 19.19", "the path's end": "Ti73 0.48 2.40 12.57; Ti78 -4.11 0.81 12.56; Ti80 -0.43 -2.40 12.62; Si86 -1.30 0.14 12.62; S97 -1.50 0.64 15.13; F98 0.37 2.50 14.38; F99 -0.04 0.10 15.36; F100 -0.42 -2.53 14.41; F101 -1.60 0.82 16.84; F102 -4.13 0.96 14.37; F103 -2.32 -0.69 15.33"}, "notes_on_the_results": {"doubts": ["This four-layer slab takes a slight (2×1) distortion, which is calculated and not a measured one. This clean face is metastable. ", "By the path's end, Si81–Si93, Si82–Si94, Si84–Si96, S97–F100 and S97–F102 parted too. The search didn't ask for that, and the energies include it."]}, "run_times": ["search for the step's paths with the learned potential PET-MAD and D3(BJ) (103 atoms): 1,170 s on 16 vCPUs (AMD EPYC).", "starts for a second search with the learned potential PET-MAD and D3(BJ) (103 atoms): 645 s on 8 vCPUs (AMD EPYC).", "searches for saddles and their ends with a learned potential, and not DFT (103 atoms): 129 s on one shared H100.", "single points on a second search's paths with the learned potential PET-MAD and D3(BJ) (103 atoms): 97 s on 4 vCPUs (AMD EPYC).", "r²SCAN+rVV10 relaxation, with the learned potential PET-MAD choosing the steps, 8 runs (96 to 103 atoms): 211 to 3,471 s each on 16 vCPUs (AMD EPYC, AMD EPYC 9755, Intel Xeon 6975P-C).", "r²SCAN+rVV10 single point, with a search for lower electronic states, 10 runs (96 to 103 atoms): 783 to 3,434 s each on 16 vCPUs (AMD EPYC, AMD EPYC 9755, Intel Xeon, Intel Xeon 6975P-C).", "r²SCAN+rVV10 relaxation of a molecule in the DFT code, with the learned potential PET-MAD choosing the steps (7 atoms): 19 s on 8 vCPUs (AMD EPYC).", "r²SCAN+rVV10 single point of a molecule in the DFT code, with a search for lower electronic states (7 atoms): 17 s on 8 vCPUs (AMD EPYC).", "r²SCAN+rVV10 search for saddles and their ends in the DFT code, with the learned potential PET-MAD choosing the steps (103 atoms): 14,167 s on 16 vCPUs (AMD EPYC).", "rev-vdW-DF2 single point, with a search for lower electronic states, 3 runs (96 to 103 atoms): 560 to 802 s each on 16 vCPUs (AMD EPYC, AMD EPYC 9755, Intel Xeon).", "RPBE single point, with a search for lower electronic states, 3 runs (96 to 103 atoms): 375 to 836 s each on 16 vCPUs (AMD EPYC, AMD EPYC 9755, Intel Xeon).", "rev-vdW-DF2 single point of a molecule in the DFT code, with a search for lower electronic states (7 atoms): 13 s on 8 vCPUs (AMD EPYC).", "RPBE single point of a molecule in the DFT code, with a search for lower electronic states (7 atoms): 8 s on 8 vCPUs (AMD EPYC).", "r²SCAN+rVV10 force constants by finite differences in the DFT code, 2 runs (96 to 103 atoms): 3,686 to 8,834 s each on 16 vCPUs (AMD EPYC 9755).", "r²SCAN+rVV10 force constants by finite differences in the DFT code (7 atoms): 94 s on 8 vCPUs (AMD EPYC)."]}